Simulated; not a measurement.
{"fragment": "CCCHCC", "formula": "C5H", "covered_by": "AlCl*, 5 in the cell, or 5.5 a nm²", "face": "CoAl(110)", "about": "Part of a network of reactions for the thermal atomic layer deposition of CoAl on itself. The slab was cut from the crystal at rev-vdW-DF2's lattice (a = 2.839 Å), and is 6.2 Å thick, with its lowest 50% of atoms held and Al and Co outermost. It's the face that NiAl and RhAl have lowest in rev-vdW-DF2, and its surface energy is 5% above that of CoAl's own lowest, (210), at the middle of the film's range of chemical potentials. In rev-vdW-DF2's tests of this slab with Cl, CO and an adatom, a finer k-mesh than the energies' moved an energy of adsorption by up to 0.02 eV (0.8%), a wider cell (where the site was the same) by 0.006 eV (0.3%), and more held layers by 0.04 eV (1.9%), where the percentages are of those energies' mean size. The clean slab has no moment in rev-vdW-DF2, but r²SCAN+rVV10 has a magnetic state that is 41 meV an atom lower, which isn't used.", "method": "Plane-wave PAW DFT in our DFT code. rev-vdW-DF2 made the structures and vibrations, from starts that learned potentials proposed, and r²SCAN+rVV10, optB88-vdW and RPBE are single points on those structures. optB88-vdW is close kin to rev-vdW-DF2, so their agreement shows little. RPBE has no dispersion, so it binds large fragments too weakly, to the slab and to each other. A star marks what is adsorbed. Energies are electronic, with no zero-point energy unless they say so. PET-MAD ran with D3 dispersion. The slab is Al32Co32, with its lowest 32 atoms held, in a cell of 0.91 nm² by 22.5 Å, with a dipole correction. Its k-mesh is 2×2 shifted for structures and 3×3 shifted for energies, which are extrapolated from a Gaussian smearing of 0.2 eV. Each energy had a search for lower electronic states. rev-vdW-DF2's also tested for a magnet, and the other methods have spin only where it found one. In a bond or a structure the slab's atoms are marked (s) and the layer's (l), and z is from the slab's highest atom under the layer alone. Atoms count as bonded within 1.22 times the sum of their covalent radii plus 0.1 Å, and hollows of different stacking aren't told apart. Wavenumbers are with the slab held still, so by the reduced mass the stretch of a bond to one of its atoms is too low, by up to about half where that atom is much the lighter. The layer is held still too, so the stretch of a heavy atom's bond to one of its light atoms can be several times too low. The layer's copies are spectators, and whatever the equation names is added to them. Every structure has that same count, which stay whole on the slab but are arranged anew, and its energy is taken against the layer alone, as its own search arranged it, which needn't be the lowest way. What is added can squeeze the spectators into the rest of a small cell, which can cost more than on a wide face at this coverage. Only a metal atom that is added, bare or in a complex, may bond to spectators, and not if one of its ligands is their like. Any other bond to one counts as another species, and so as another step. Whether such a layer would form, or last at a process's temperature, isn't tested here.", "the_layer_alone_in_rev-vdW-DF2": {"copies_by_their_bonds": {"Al to 2 Al and 2 Co": 5}, "contacts_of_bonding_length_between_copies": {"Al–Cl": 4, "Al–Al": 3}}, "known_errors": ["Against 9 binding energies of H, O and small molecules on Ru, Rh and Ir, derived from measurements, the mean absolute error was 0.33 eV (29% of the mean size) in rev-vdW-DF2, 0.49 (43%) in r²SCAN+rVV10, 0.33 (29%) in optB88-vdW and 0.29 (25%) in RPBE. In rev-vdW-DF2, all of them were too strong. RPBE's error is mostly that of NH₃ and two alkanes, which it binds too weakly or not at all. In rev-vdW-DF2, 7 differences between them of over 0.2 eV (0.61 on average) were 25% off, and 100% had the right sign. So rev-vdW-DF2 missed our pass mark (0.2 eV and 25%, with differences under 50% off and 85% right in sign). Trends between faces are barely tested. No measured case had a halogen, a precursor or a large ligand, or was on Mo or a compound.", "That check is of clean faces. Among spectators only two values were checked, water's binding among O on Ru and CO's barrier to burning among O on Rh (with 0.44 of a layer, against the measured 0.5), and the mean absolute error was 0.18 eV (20% of the mean size) in rev-vdW-DF2, 0.33 (37%) in r²SCAN+rVV10, 0.18 (21%) in optB88-vdW and 0.27 (30%) in RPBE. These are too few for a pass.", "A lower arrangement may exist. A fragment that is no step's reactant has seldom had such a start.", "Of 161 random states and tops on covered faces, a search twice as long from another seed found one lower by over 0.1 eV for 29 (18%), by 1.12 eV at most, and only a higher one for 25. It found one for 1 of the 2 that had none.", "In 14 random cases with no spin in the narrower cells, VASP's r²SCAN+rVV10 gave the saddles' heights over their two ends within 0.008 eV of this program's on average (1.0% of their mean size), and 0.04 eV at worst."], "search": "The learned potential PET-MAD relaxed 72 starts, and then 32 changes to the lowest. Some were set aside, as it bonded to a spectator (55 starts); a spectator broke up (5 starts); a spectator rose out of contact with the slab (3 starts). Another learned potential relaxed the lowest again. DFT relaxed 3 of the proposed structures.", "reaction": "5 CH4(g) → CCCHCC* + 9.5 H2(g)", "its_energy_eV": {"covered": {"rev-vdW-DF2": 7.87, "r²SCAN+rVV10": 8.67, "optB88-vdW": 7.97, "RPBE": 9.55, "range": "1.68 eV, 20% of their mean size (0.80 eV without RPBE)", "signs": "agree"}, "clean": {"rev-vdW-DF2": 6.93, "r²SCAN+rVV10": 7.49, "optB88-vdW": 7.05, "RPBE": 8.46}}, "rise_from_the_clean_face_eV": {"rev-vdW-DF2": 0.94, "r²SCAN+rVV10": 1.19, "optB88-vdW": 0.93, "RPBE": 1.09, "range": "0.26 eV, 25% of their mean size (0.26 eV without RPBE)", "signs": "agree"}, "in_rev-vdW-DF2": {"bonded": "C to 1 Al and 2 Co (×2); C to 1 Co (×2)", "bonded_on_the_clean_face": "C to 2 Al and 2 Co; C to 1 Al and 1 Co (×2); C to 1 Al and 2 Co", "bonds_to_the_slab_Å": {"C1–Co(s)": [1.92, 1.99], "C1–Al(s)": [2.18], "C2–Co(s)": [1.94], "C5–Co(s)": [1.94], "C6–Co(s)": [1.92, 1.98], "C6–Al(s)": [2.17]}, "own_bonds_Å": {"C1–C2": 1.35, "C2–C3": 1.42, "C3–H4": 1.1, "C3–C5": 1.42, "C5–C6": 1.35}, "bader_charge_e": -2.11, "bader_charges_e": {"C1": -0.75, "C2": -0.35, "C3": 0.03, "H4": 0.07, "C5": -0.35, "C6": -0.75}, "work_function_eV": {"the_layer_alone": 4.91, "with_it": 4.69}, "wavenumbers_cm-1": "122 216 267 272 374 392 409 419 494 521 620 753 876 978 1254 1448 1562 3028", "to_the_nearest_spectators_Å": ["C6–Al(l) 3.22", "C1–Al(l) 3.68", "C3–Al(l) 3.70"], "structure_Å": "C1 0.00 0.00 1.21; C2 0.73 1.08 1.56; C3 1.29 2.19 2.26; H4 1.09 2.32 3.33; C5 2.14 3.08 1.55; C6 2.91 4.14 1.20; Al(s) -1.53 0.76 -0.15; Co(s) 1.04 0.71 -0.32; Co(s) -0.62 -1.44 0.11; Co(s) 2.60 2.92 -0.33; Al(s) 1.70 5.33 -0.15; Co(s) 4.08 5.18 0.09; Al(l) 5.01 6.49 1.83; Al(l) -3.11 1.86 1.82; Al(l) -1.67 4.37 1.82"}, "run_times": ["a search for a fragment's layers with the learned potential PET-MAD (84 atoms): 1,362 s on 16 vCPUs (AMD EPYC).", "anneals by molecular dynamics, and relaxations with a learned potential, and not DFT (74 atoms): 92 s on one shared H100.", "relaxations with a learned potential, and not DFT, 2 runs (74 to 80 atoms): 1 s each on one shared H100.", "rev-vdW-DF2 relaxation of a slab in our DFT code, 8 runs (74 to 80 atoms): 33 to 241 s each on 16 vCPUs (AMD EPYC, Intel Xeon).", "rev-vdW-DF2 single point on a slab in our DFT code, with a search for lower electronic states, 3 runs (74 to 80 atoms): 18 to 1,150 s each on 16 vCPUs (AMD EPYC, Intel Xeon).", "a search for a fragment's poses with the learned potential PET-MAD (70 atoms): 503 s on 16 vCPUs (AMD EPYC).", "a search for a fragment's poses among spectators with the learned potential PET-MAD (80 atoms): 572 s on 16 vCPUs (AMD EPYC).", "r²SCAN+rVV10 single point on a slab in our DFT code, with a search for lower electronic states, 2 runs (74 to 80 atoms): 72 to 123 s each on 16 vCPUs (AMD EPYC).", "optB88-vdW single point on a slab in our DFT code, with a search for lower electronic states, 2 runs (74 to 80 atoms): 37 to 39 s each on 16 vCPUs (AMD EPYC).", "RPBE single point on a slab in our DFT code, with a search for lower electronic states, 2 runs (74 to 80 atoms): 32 to 43 s each on 16 vCPUs (AMD EPYC).", "rev-vdW-DF2 force constants of an adsorbate by finite differences in our DFT code (80 atoms): 1,349 s on 16 vCPUs (Intel Xeon)."]}